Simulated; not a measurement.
{"formula": "LiAlSiO4·H2O", "space_group": "Pna2_1", "property": "Seebeck coefficient against doping and temperature", "of": {"carriers": "holes"}, "method": {"name": "Boltzmann equation at a constant relaxation time, on r²SCAN's bands with spin–orbit coupling", "program": "The DFT code and BoltzTraP2 26.3.1", "known_error": "In our only tests with gaps over 1 eV in r²SCAN, on three oxides and TiCoSb, whose gaps reach 2.2 eV, it fell short of all 14 measured coefficients, typically by a third. Our checks add no k-points between the lines that a note describes, so a value can occasionally be off by several times what they show, above all where many bands cross near an edge, as in a supercell."}, "notes": ["Each mass is that of one parabolic band with as many holes and the same conductivity or Seebeck coefficient.", "The values without an axis are for grains of all orientations side by side.", "While one sign of carrier conducts, the coefficient depends on how the relaxation time changes with energy, and not on its length. The second set of values has scattering in proportion to the density of states, which in doped crystals missed measurements by more, nearly always falling short, and sometimes had the wrong sign.", "Doping only moves the Fermi level in the static crystal's bands, which is crude at 10²¹ per cm³. Phonon drag and polarons are left out, and whether the crystal can be so doped or so heated isn't calculated.", "The remaining notes are on the crystal's structure and ground state.", "The gap in r²SCAN is typically 20 to 30% too narrow, by our tests."], "caution": "Some of these results are doubtful; see the notes after them.", "values": {"net_doping_per_cm3": [1e+18, 1e+19, 1e+20, 1e+21], "seebeck_coefficient_microvolt_per_K": {"300 K": [766, 567, 369, 174], "600 K": [822, 624, 426, 228], "900 K": [853, 654, 456, 257]}, "seebeck_coefficient_with_scattering_by_density_of_states_microvolt_per_K": {"300 K": [727, 529, 332, 148], "600 K": [824, 626, 428, 237], "900 K": [881, 682, 484, 290]}, "seebeck_coefficient_by_axis_microvolt_per_K": {"a": {"300 K": [773, 575, 377, 179], "600 K": [827, 629, 430, 232], "900 K": [858, 659, 461, 262]}, "b": {"300 K": [743, 545, 347, 157], "600 K": [819, 621, 422, 227], "900 K": [852, 654, 455, 257]}, "c": {"300 K": [756, 558, 360, 164], "600 K": [804, 606, 407, 208], "900 K": [827, 629, 430, 230]}}, "conductivity_over_relaxation_time_1e18_per_ohm_m_s": {"300 K": [0.0037, 0.037, 0.37, 3.3], "600 K": [0.0025, 0.025, 0.25, 2.3], "900 K": [0.002, 0.02, 0.2, 1.9]}, "conductivity_over_relaxation_time_by_axis_1e18_per_ohm_m_s": {"a": {"300 K": [0.0075, 0.075, 0.74, 6.9], "600 K": [0.0053, 0.053, 0.53, 5.0], "900 K": [0.0044, 0.044, 0.44, 4.2]}, "b": {"300 K": [0.0017, 0.017, 0.16, 1.4], "600 K": [0.001, 0.01, 0.1, 0.95], "900 K": [0.00083, 0.0083, 0.083, 0.79]}, "c": {"300 K": [0.0019, 0.019, 0.19, 1.7], "600 K": [0.0012, 0.012, 0.12, 1.1], "900 K": [0.00085, 0.0085, 0.085, 0.79]}}, "fermi_level_below_the_valence_band_top_eV": {"300 K": [-0.17, -0.11, -0.05, 0.01], "600 K": [-0.4, -0.28, -0.16, -0.04], "900 K": [-0.64, -0.46, -0.28, -0.1]}, "conductivity_mass_in_electron_masses": {"300 K": [7.6, 7.6, 7.7, 8.5], "600 K": [11, 11, 11, 12], "900 K": [14, 14, 14, 15]}, "seebeck_mass_in_electron_masses": {"300 K": [8.2, 8.2, 8.2, 7.6], "600 K": [6.4, 6.4, 6.4, 6.1], "900 K": [5.4, 5.4, 5.4, 5.2]}, "highest_power_factor_over_relaxation_time_1e10_W_per_m_K2_s": {"300 K": 10, "600 K": 12, "900 K": 13}, "doping_at_that_power_factor_per_cm3": {"300 K": 9e+20, "600 K": 1e+21, "900 K": 1e+21}, "seebeck_coefficient_at_that_power_factor_microvolt_per_K": {"300 K": 183, "600 K": 228, "900 K": 257}, "gap_of_these_bands_eV": 5.54}, "structure": {"cell": {"a": 10.466, "b": 8.123, "c": 4.961}, "sites": [["Li", "4a", 0.1908, 0.1859, 0], ["Al", "4a", 0.1548, 0.5853, 0.0062], ["H", "4a", 0.0188, 0.9529, 0.6235], ["H", "4a", 0.0254, 0.8307, 0.3738], ["Si", "4a", 0.1441, 0.3752, 0.5073], ["O", "4a", 0.0234, 0.0816, -0.0418], ["O", "4a", 0.0041, 0.6662, 0.0691], ["O", "4a", 0.1725, 0.399, 0.1866], ["O", "4a", 0.1839, 0.5449, 0.6639], ["O", "4a", 0.2306, 0.2247, 0.6223]], "relaxed_in": "r²SCAN", "starting_structure": "a calculated one from the Materials Project"}, "ground_state": {"method": "r²SCAN", "program": "dft", "energy_above_hull_meV_per_atom": 5, "magnetic_order": "none"}, "notes_on_the_results": {"notes": ["The holes are so heavy that they may hop rather than move in bands, which the calculation assumes.", "The bands have a gap of 5.54 eV, against a gap of 5.54 eV without spin–orbit coupling.", "Within 0.3 eV of their top, the valence bands have maxima at the zone-boundary point k = (0, 0.5, 0.5) (one valley, shared by 2 bands), at the zone-boundary point k = (0.5, 0, 0.5) (one valley, 0.15 eV lower) and at the zone-boundary point k = (0.5, 0.5, 0) (one valley, 0.20 eV lower). Here k is in the reciprocal axes of the conventional cell. Valleys with a barrier of under 15 meV between them count as one. Where two bands cross, the interpolation can make the crossing look like a valley.", "The sums count the calculated bands' states within 1.2 eV of the band edges, with BoltzTraP2's limit on the Fermi function's argument (fd._FD_XMAX) set to 60. For the second set, our script finds the mean squared velocity at each energy in bins of 0.005 meV, on up to eight randomly shifted k-meshes.", "BoltzTraP2 interpolated the bands from 317 k-points that symmetry leaves distinct, and misses further points near the edges by about 1 meV. The crystal's lattice planes lie up to 10.5 Å apart, so each k-point near a band edge was put on a line of 12 across the zone, at right angles to those planes. As a check, the sums were repeated with lines of half as many, and with a Fourier series that is smoother from one line to the next, each time with other random shifts. That changes the given tables of Seebeck coefficients and conductivities by 4% or less, with a coefficient's size taken as at least 86 μV/K and at most 500.", "The highest power factor is sought among the dopings of 10¹⁷ to 10²¹ per cm³ that give the coefficient the carriers' own sign, and leave the Fermi level within 0.5 eV of the gap. At 600 and 900 K it is still rising at one of those limits."]}, "run_times": {"this_property": ["r²SCAN+SOC single point with band energies, 3 runs (40 atoms, 24 k-points): from 37 s (bands at 26 k-points) to 2.3 min (bands at 97 k-points) on 16 vCPUs (Intel Xeon), summing to 3.5 min.", "r²SCAN+SOC single point with band energies (40 atoms, 24 k-points, bands at 213 k-points): 8.8 min on 16 vCPUs (Intel Xeon).", "BoltzTraP2, band interpolation and Boltzmann transport, 3 runs (40 atoms, 32 bands): from 29 s to 39 s (both of those: 317 irreducible k-points) on 4 vCPUs (AMD EPYC), summing to 1.8 min.", "BoltzTraP2, band interpolation and search for valleys (40 atoms, 32 bands, 110 irreducible k-points): 3 s on 4 vCPUs (Intel Xeon).", "Together these used 3.4 vCPU-hours."]}}